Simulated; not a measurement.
{"formula": "Ca7Ga3N2", "space_group": "Cmmm", "property": "orbital make-up of the electronic states", "method": {"name": "r²SCAN, with Löwdin's projections of the states", "program": "our DFT code", "known_error": "In our tests on 61 crystals, our DFT code and VASP agreed within 0.05 eV on a centre and 1 point on a share nine times in ten, but another choice of orbitals often changes a share by 10 to 60% of itself, and typically moves a centre by 0.1 eV, or by 0.3 for an early metal's d and 0.7 for a metal's p."}, "notes": ["Our DFT code projects the states on free atoms' orbitals, made orthogonal by Löwdin's method, and our own script averages over energy, so counts and shares are approximate.", "A shell's centre is the mean energy of the middle 80% of its filled states, over all its element's atoms, and its marks are the means around their 10% and 90% points. Its count includes its share of the bonds, so a formally empty shell has one too.", "What a shell has below the lowest energy that is counted, as in the 2s bands of N, O and F, is left out, so its count can be short.", "Energies are from the Fermi level, and states are counted down to −12 eV, or −17 for Ga 4s. A shell may have gaps between its marks, so its centre is a mean and needn't be a level. Weight in a distant band can pull a mark far out, and the centre too.", "Densities of states are of both spins, and are converged to about 5%, except beside narrow peaks and in dips. Those at the Fermi level are averaged over about 0.1 eV, so beside a steep edge they take in its tail.", "The rest of the states lies in shells that aren't named, such as most elements' outer s, or in no orbital, as between the atoms. Most metals' empty p shells aren't projected on, so their neighbours' counts and shares take in part of that weight.", "The empty d shell of Ca is projected on for the shares, and not for the counts.", "The d shell of Ca is wide enough to take in part of the neighbours' states, so its weight at the Fermi level can be too high."], "structure": {"cell": {"a": 4.761, "b": 24.088, "c": 4.824}, "sites": [["Ca", "2a", 0, 0, 0], ["Ca", "4i", 0, 0.1993, 0], ["Ca", "4i", 0, 0.3988, 0], ["Ca", "4j", 0, 0.1002, 0.5], ["Ga", "2c", 0.5, 0, 0.5], ["Ga", "4j", 0, 0.2843, 0.5], ["N", "4i", 0, 0.1036, 0]], "relaxed_in": "r²SCAN", "starting_structure": "a calculated one, made by putting other elements into a structure from the Materials Project or the Crystallography Open Database and relaxing it with the learned potential PET-OMat"}, "values": {"filled_shells": {"Ga 4s": {"electrons_per_atom": 1.5, "centre_eV": -5.56, "lower_mark_eV": -7.0, "upper_mark_eV": -3.2}, "Ga 4p": {"electrons_per_atom": 3.0, "centre_eV": -1.0, "lower_mark_eV": -3.4, "upper_mark_eV": -0.2}, "N 2p": {"electrons_per_atom": 4.9, "centre_eV": -1.97, "lower_mark_eV": -2.7, "upper_mark_eV": -1.1}}, "states_at_the_fermi_level_per_eV_per_atom": 0.46, "mean_states_per_eV_per_atom_in_ranges_from_the_fermi_level": {"−1.5 to 0 eV": 0.66, "−0.3 to 0 eV": 0.6, "0 to 0.3 eV": 0.44, "0 to 1.5 eV": 0.21}, "shares_at_the_fermi_level_percent": {"Ga 4p": 52, "Ca 3d": 39, "N 2p": 3, "Ga 4s": 1, "the rest": 6}, "states_at_the_fermi_level_per_eV_per_atom_of_its_element": {"Ca 3d": 0.31, "Ga 4s": 0.02, "Ga 4p": 0.96, "N 2p": 0.085}}, "ground_state": {"method": "r²SCAN", "program": "our DFT code", "energy_above_hull_meV_per_atom": 19, "magnetic_order": "none"}, "notes_on_the_results": {"notes": ["Within 1.5 eV of the Fermi level the density of states, per eV and atom and averaged over about 0.1 eV, is highest (0.85) at −1.40 eV. It stays above half of that from −2.88 to +0.13 eV, which reaches beyond those 1.5 eV. Within 1.5 eV of the Fermi level it is lowest (0.066) at +1.05 eV."]}, "run_times": {"this_property": ["Our DFT code, r²SCAN single point with density of states, 2 runs (12 atoms, 8×8×8 k-mesh, 14×14×14 k-mesh for the density of states): 61 to 65 s each on 16 vCPUs (AMD EPYC).", "Of these, the runs added for the analysis of the shells (methods run: r²SCAN) used 17 vCPU-minutes.", "Of these, the runs added for the analysis of the Fermi level (methods run: r²SCAN) used 16 vCPU-minutes.", "A calculation may also rest on runs that weren't added for it."]}}